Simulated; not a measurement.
{"formula": "CuInPuS3", "space_group": "Cmcm", "property": "magnetic ground state among collinear orders", "method": {"name": "r²SCAN", "program": "dft", "known_error": "On compounds of Ce, Yb and the actinides in our tests, it told rightly whether a magnet has a net moment or is an antiferromagnet in 29 of 41, and gave moments to 30 of 43 that have no magnetic order."}, "notes": ["The moments are spins alone, and a site's is that within a sphere whose radius is about 0.4 of its atom's shortest bond.", "A label such as S1 counts that element's sites, in the structure's order.", "The values with spin–orbit coupling rest on a further run, with no atom moved and the spins started along c. All the others leave it out. A small change in an actinide's spin doesn't show that the coupling matters little.", "A partly filled 5f shell has several states in r²SCAN, and a calculation can end in one that is up to 0.1 eV per atom above the lowest, with another gap and another ranking of the magnetic orders.", "The moments on plutonium are the spins alone, without the orbital moment, which opposes the spin and is usually as large or larger. The real moments on plutonium, and their order, may be quite different, or they may vanish. With five 5f electrons plutonium's real moment is about 1 μB at most, and with six it is zero, so a larger spin here doesn't mean a larger real moment.", "r²SCAN puts the filled 5f levels of plutonium too high and the empty ones too low, so the real gap may be much wider than r²SCAN's."], "caution": "Some of these results are doubtful; see the notes after them.", "values": {"magnetic_order": "antiferromagnetic", "kind_of_order_is_decided_in_this_method": false, "net_moment_μB_per_formula_unit": 0.0, "site_moments_μB": {"Cu": [0.1, -0.1], "Pu": [4.14, -4.14], "S1": [0.08, -0.08], "S2": [0.08, -0.08]}, "with_spin_orbit": {"sizes_of_spin_moments_μB": {"Pu": 3.92}}, "without_it_on_the_same_k_points": {"sizes_of_spin_moments_μB": {"Pu": 4.14}}, "list_of_orders": [{"order": "the ground state's order (spins opposed in none of the Pu–Pu pairs at 3.97 Å, none at 5.16 Å and all at 7.15 Å)", "energy_meV_per_magnetic_atom": -1.1}, {"order": "parallel spins", "energy_meV_per_magnetic_atom": 0}, {"order": "spins opposed in all of the Pu–Pu pairs at 3.97 Å, none at 5.16 Å and half at 7.15 Å", "energy_meV_per_magnetic_atom": 8.6}, {"order": "spins opposed in none of the Pu–Pu pairs at 3.97 Å, half at 5.16 Å and none at 7.15 Å", "energy_meV_per_magnetic_atom": 11.8}, {"order": "spins opposed in all of the Pu–Pu pairs at 3.97 Å, all at 5.16 Å and half at 7.15 Å", "energy_meV_per_magnetic_atom": 25}]}, "structure": {"cell": {"a": 3.97, "b": 13.733, "c": 10.319}, "sites": [["Cu", "4c", 0, 0.4646, 0.25], ["In", "4c", 0, 0.7454, 0.25], ["Pu", "4a", 0, 0, 0], ["S", "4c", 0, 0.0614, 0.25], ["S", "8f", 0, 0.3755, 0.0627]], "relaxed_in": "r²SCAN", "starting_structure": "a calculated one from the Alexandria database"}, "ground_state": {"method": "r²SCAN", "program": "dft", "energy_above_hull_meV_per_atom": 118}, "notes_on_the_results": {"notes": ["By their coarse meshes of k-points, the list's energies can be several meV off.", "The magnetic order is undecided, since the lowest states are too close to rank with confidence. One of them has a net moment of 4.0 μB per formula unit, and the values are for another. Spins are parallel out to 6.51 Å, and opposed in all of the Pu–Pu pairs at 7.15 Å and in none at 7.94 Å. The spins form alternating (010) layers, 6.9 Å apart. The pairs that S bridges at over 140° are Pu–S–Pu at 5.16 Å (144°), all parallel.", "This is the lowest state found from nine collinear starts. The list's distances and energies, per Pu, are from rougher runs with fewer k-points, on the structure relaxed from parallel spins. With the full k-points, and relaxed only where that promised a gain, this state lies 1.0 meV per Pu below parallel spins. Relaxing this order promised next to no gain, so its structure is the one to which the parallel start relaxed. The list leaves out further states, from +11.9 up.", "The ground state's band edges weren't searched for again with spin–orbit coupling, so its gap with that may be too wide.", "A run with spin–orbit coupling can settle in several states, so it was started both afresh and from the saved density of a run without the coupling. The start from the density gives the values with the coupling, since it ended 63 meV per Pu atom below the fresh start, which had no gap, or one under 0.05 eV. These starts can't rule out a still lower state. Each run that read the density was on the DFT code, and its time includes a repeat of the run that saved it."]}}